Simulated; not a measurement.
{"formula": "V2O3(SeO3)2", "space_group": "P2_1/c", "property": "electric field gradients and quadrupole couplings", "method": {"name": "r²SCAN+rVV10", "program": "dft", "known_error": "In our tests on 74 crystals, 83 quadrupole couplings of various elements lay typically 10% from the measured ones, and within 25% four times in five, though small ones can be far off."}, "notes": ["The gradients are for atoms at rest. Vzz is the tensor's principal value of largest size. A coupling is the size of eQVzz/h, for the isotope's tabulated quadrupole moment Q (Stone, IAEA, INDC(NDS)-0833, 2021). A site's number counts its element's sites in the structure's order.", "The remaining notes are on the crystal's structure and ground state.", "In our tests on thirteen oxides of pentavalent V, the gap in r²SCAN was from 13% narrower than the measured one to 30% wider, and more often wider."], "caution": "Some of these results are doubtful; see the notes after them.", "values": {"sites": {"V1": {"Vzz_1e21_V_per_m2": -2.51, "asymmetry": 0.86, "Vzz_axis": "at 49° to its shortest bond (to O)", "isotope": "51V", "quadrupole_coupling_size_MHz": 3.15, "highest_NQR_line_MHz": 0.622}, "V2": {"Vzz_1e21_V_per_m2": 1.74, "asymmetry": 0.94, "Vzz_axis": "at 20° to its shortest bond (to O)", "isotope": "51V", "quadrupole_coupling_size_MHz": 2.19, "highest_NQR_line_MHz": 0.425}, "Se1": {"Vzz_1e21_V_per_m2": -38.9, "asymmetry": 0.06}, "Se2": {"Vzz_1e21_V_per_m2": -36.6, "asymmetry": 0.05}, "O1": {"Vzz_1e21_V_per_m2": 13.7, "asymmetry": 0.21, "isotope": "17O", "quadrupole_coupling_size_MHz": 8.48, "highest_NQR_line_MHz": 2.52}, "O2": {"Vzz_1e21_V_per_m2": 14.0, "asymmetry": 0.25, "isotope": "17O", "quadrupole_coupling_size_MHz": 8.64, "highest_NQR_line_MHz": 2.56}, "O3": {"Vzz_1e21_V_per_m2": -1.63, "asymmetry": 0.44, "isotope": "17O", "quadrupole_coupling_size_MHz": 1.01, "highest_NQR_line_MHz": 0.293}, "O4": {"Vzz_1e21_V_per_m2": 3.89, "asymmetry": 0.97, "isotope": "17O", "quadrupole_coupling_size_MHz": 2.41, "highest_NQR_line_MHz": 0.639}, "O5": {"Vzz_1e21_V_per_m2": 13.9, "asymmetry": 0.37, "isotope": "17O", "quadrupole_coupling_size_MHz": 8.59, "highest_NQR_line_MHz": 2.51}, "O6": {"Vzz_1e21_V_per_m2": 13.2, "asymmetry": 0.33, "isotope": "17O", "quadrupole_coupling_size_MHz": 8.2, "highest_NQR_line_MHz": 2.41}, "O7": {"Vzz_1e21_V_per_m2": 14.5, "asymmetry": 0.05, "isotope": "17O", "quadrupole_coupling_size_MHz": 8.96, "highest_NQR_line_MHz": 2.69}, "O8": {"Vzz_1e21_V_per_m2": -0.9, "asymmetry": 0.56, "isotope": "17O", "quadrupole_coupling_size_MHz": 0.558, "highest_NQR_line_MHz": 0.159}, "O9": {"Vzz_1e21_V_per_m2": 12.6, "asymmetry": 0.2, "isotope": "17O", "quadrupole_coupling_size_MHz": 7.82, "highest_NQR_line_MHz": 2.33}}}, "structure": {"cell": {"a": 7.046, "b": 7.008, "c": 13.91, "beta": 101.2}, "sites": [["V", "4e", 0.0385, 0.1688, 0.4253], ["V", "4e", 0.388, 0.1286, 0.6313], ["Se", "4e", 0.0435, 0.72, 0.3581], ["Se", "4e", 0.4016, 0.6787, 0.6266], ["O", "4e", 0.0643, 0.537, 0.8412], ["O", "4e", 0.0918, 0.6967, 0.4829], ["O", "4e", 0.1708, 0.1707, 0.8932], ["O", "4e", 0.1864, 0.0618, 0.5305], ["O", "4e", 0.2023, 0.7355, 0.1656], ["O", "4e", 0.2025, 0.1924, 0.1654], ["O", "4e", 0.4672, 0.0974, 0.766], ["O", "4e", 0.4717, 0.7281, 0.4073], ["O", "4e", 0.4924, 0.1029, 0.3867]], "relaxed_in": "r²SCAN+rVV10", "starting_structure": "a calculated one from the Materials Project"}, "ground_state": {"method": "r²SCAN+rVV10", "program": "dft", "energy_above_hull_meV_per_atom": 0, "magnetic_order": "none"}, "notes_on_the_results": {"notes": ["By Löwdin's projections, V1's d orbitals hold 3.22 electrons, and dxy + dx²−y² − (dxz + dyz)/2 − dz² is −0.06, with z along the axis of Vzz; V2's d orbitals hold 3.20 electrons, and dxy + dx²−y² − (dxz + dyz)/2 − dz² is −0.24, with z along the axis of Vzz. These counts move charge from anions to cations, so they compare only between sites with like neighbours, and to about 0.03 electron. A positive imbalance makes Vzz more positive, but uneven p orbitals, which aren't counted, often outweigh it.", "Where the asymmetry is near 1, Vzz's sign and axis say little.", "The remaining notes are on the crystal's structure and ground state.", "Learned potentials relaxed some other structures of this formula and put them higher, and DFT didn't calculate them, so one may still be lower."]}, "run_times": {"this_property": ["r²SCAN+rVV10 single point with electric field gradients (52 atoms, 72 k-points): 42 s on 16 vCPUs (AMD EPYC).", "r²SCAN+rVV10 single point (52 atoms, 72 k-points): 59 s on 16 vCPUs (AMD EPYC).", "Together these used 27 vCPU-minutes."]}}